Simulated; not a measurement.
{"formula": "Cs2SnBr2F4", "space_group": "I4/mmm", "property": "Bader charges", "method": {"name": "r²SCAN+rVV10, with Bader's analysis of the density", "program": "our DFT code", "known_error": "In our tests on over 100 crystals, our DFT code's and VASP's mean charges of an element differed by 0.01 e in the median, and by about 0.3 e at most, in perchlorates, where our DFT code's match a calculation with all the electrons."}, "notes": ["A Bader charge is not an oxidation state: in a salt it's usually smaller, and in an alloy it also counts how the atoms share the space.", "Our own script averages the atoms' charges, and gives any maximum of the density on a bond between two like atoms of a non-metal or metalloid to those atoms.", "The values leave out spin–orbit coupling.", "The remaining notes are on the crystal's structure and ground state.", "The gap of a halide in r²SCAN+rVV10 is typically 25 to 35% too narrow, by our tests.", "With spin–orbit coupling a gap in r²SCAN+rVV10 is usually too narrow, so it needn't be nearer the real one than the gap without."], "values": {"mean_charges_e": {"Cs": 0.9, "Sn": 2.5, "Br": -0.58, "F": -0.78}, "mean_basin_volumes_Å3": {"Cs": 36.2, "Sn": 10.6, "Br": 35.3, "F": 16.9}}, "structure": {"cell": {"a": 7.182, "c": 8.587}, "sites": [["Cs", "4d", 0, 0.5, 0.25], ["Sn", "2a", 0, 0, 0], ["Br", "4e", 0, 0, 0.2986], ["F", "8h", 0.1959, 0.1959, 0]], "relaxed_in": "r²SCAN+rVV10", "starting_structure": "a calculated one from the Alexandria database"}, "ground_state": {"method": "r²SCAN+rVV10", "program": "our DFT code", "energy_above_hull_meV_per_atom": 45, "magnetic_order": "none"}, "run_times": {"this_property": ["Our DFT code, r²SCAN+rVV10 single point with Bader charges (9 atoms, 192 k-points): 21 s on 4 vCPUs (Intel Xeon)."]}}